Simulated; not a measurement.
{"film": "amorphous Ga–Zn oxide (Ga:Zn = 1:2)", "defect": "one added H", "method": "Plane-wave PAW DFT in VASP 6.6.1, with the potentials In_d, Ga_d_GW, Zn, O and H, at 450 eV, in a periodic amorphous cell of about 72 metal atoms, made self-consistent at the one k-point (¼, ¼, ¼). Each run begins with a rough one in PBEsol, which in a charged cell gives a BRMIX warning, as it starts from neutral atoms. Every run is a single point at a structure that r²SCAN relaxed in our DFT code, in a cell that a learned potential had quenched. A defect's structure is a minimum from a search about one site. It needn't be the lowest there, nor its charge the stable one. The cell has one defect for about 100 O, and a uniform background cancels any charge. Its O are matched to the perfect film's by the least movement, which also names any vacant site, and a distance from the defect is from the nearest of that site and its H. r²SCAN and LAK are meta-GGAs, and HSE06 is a screened hybrid. A quadrupole coupling, as NMR sees it, is C_Q = eQV_zz/h, where V_zz is the largest principal value in size of the electric field gradient at the nucleus, with the atoms at rest and no spin. η is that tensor's asymmetry, from 0 to 1, and near 1 the sign of C_Q means little. Q is 2.85783 for ²H, −25.58 for ¹⁷O, 772 for ¹¹⁵In, 107 for ⁷¹Ga and 122 for ⁶⁷Zn, in mb (Pyykkö, Mol. Phys. 116, 1328, 2018), the last good to 8%. The cores are frozen, so their polarisation is left out. The atoms described are any H, any hydroxyl's O, the nearest metal to any H on metal and, where electrons are trapped, the nearby metal or pair of metals whose spheres gain most s electrons in r²SCAN. Beside an H, those must also match the metals that hold the electrons in our DFT code. If that leaves no O or no metal, the most changed one is added, which is that within 4 Å whose 1s level the defect moves most, up or down. In, Ga and Zn count as bonded to O within 2.65, 2.35 and 2.5 Å, and to H within 2.45, 2.2 and 2.25, and H to O within 1.3.", "film's_making": "The film is modelled by 7 cubic, periodic and stoichiometric cells of 156 atoms, with no surface and no hydrogen of their own. A learned potential cooled each from a melt, at 30 K/ps from 1,900 to 700 K, at no pressure. Most compositions were cooled more slowly, but those like this one then tend to crystallise. 1 more of this film's cells was dropped for beginning to crystallise. r²SCAN relaxed the cells to zero pressure, though a cube keeps a shear stress of about 1 GPa, and aged them: it put a vacancy (neutral, and +2) or a proton at each O, or a hydride beside each metal atom, relaxed, undid that and relaxed again, and kept any form that was over 0.04 eV lower with no O–O or metal–metal bond. A wider search can still find lower ones. A sputtered or ALD film isn't made so, and its structure may differ.", "known_errors": "Against PySCF's r²SCAN with all electrons in 11 small molecules, the gradients at In, Ga and Zn were on average 10 to 12% too small with the usual potentials, and 2 to 4% with semicore ones, which free the next s and p shells. With either they were about 4% too small at O, and 3% too large at H. In four cells of amorphous InGaZnO₄, semicore potentials raised In's by 10%, Ga's by 9% and Zn's by 4%. No value here is corrected for that. In five defects' cells with the usual potentials, a cutoff of 600 eV or four k-points moved an element's in r²SCAN by under 1% on average. No larger cell was tried, and no second code has repeated a film.", "lab_check": "Against seven measured couplings of Zn, Ga and O in crystalline oxides and hydroxides, r²SCAN's median miss was 20%, which misses our bar of 15%, LAK's 20% and HSE06's 18%. r²SCAN's were 20 to 26% too small at three Ga, 43% at the one Zn, and up to 17% too large at three O. With semicore potentials, which we tried afterwards, its median miss was 18%. We found none at In or H, or in a film.", "series": "Quadrupole couplings: added H atoms in amorphous Ga–Zn oxide (Ga:Zn = 1:2)", "cell": {"name": "cell 2, site 131", "atoms_with_no_defect": "Ga24 Zn48 O84", "side_Å": 12.45, "film's_density_g/cm³": 5.14}, "charge": "−1", "hydrogen_is": "a hydroxyl", "atoms_within_4_Å_of_the_defect_or_described_below,_by_their_numbers_in_this_cell,_xyz_in_Å": "H 156: 0.00 0.00 0.00; O 79: 0.03 -0.33 -0.98; O 98: -0.03 0.16 1.42; Zn 53: 1.83 -1.15 -0.84; Zn 26: -1.71 -1.40 -1.05; Ga 0: -0.65 1.87 1.67; Ga 18: -0.70 -1.41 2.09; O 84: -1.40 2.38 -0.64; Ga 2: 1.27 0.88 -2.43; O 143: -1.53 -2.38 0.73; Ga 23: -1.85 1.52 -2.20; O 110: -2.93 0.11 -1.61; O 96: 2.98 -1.46 0.73; O 131: -0.45 0.93 -3.29; O 81: 1.46 2.65 -1.67; O 152: -2.57 1.77 1.55; O 112: 1.32 -2.92 -1.49; O 146: 0.37 3.38 1.17; O 129: 3.20 1.55 0.84; Zn 29: -3.60 0.68 0.16; Zn 59: 0.08 3.64 -0.72; O 104: -1.22 -2.24 -2.88; O 72: 0.52 -2.52 2.89; Zn 69: 2.28 -1.85 2.62; Zn 31: 3.69 -0.08 -2.30", "about_this_form": ["A wider search in r²SCAN has since found a lower form at this site and charge.", "Its H is bonded as at charge +1, and metals nearby trap the two further electrons. Except in Ga-rich films with no In, such forms nearly always lie over their site's form at +1 in HSE06, even with the Fermi level at the conduction edge."], "nuclei": [{"nucleus": "²H of atom 156", "is": "a hydroxyl's H", "neighbours_(and_how_many_O_each_metal_has)": "nearest O at 1.033 and 1.43 Å; its O has Zn at 1.98 Å (3 O), Zn at 2.05 Å (5 O), Ga at 2.26 Å (4 O)", "C_Q_MHz": {"r²SCAN": 0.131, "LAK": 0.125, "HSE06": 0.13}, "η": {"r²SCAN": 0.05, "LAK": 0.06, "HSE06": 0.06}}, {"nucleus": "¹⁷O of atom 79", "is": "a hydroxyl's O", "neighbours_(and_how_many_O_each_metal_has)": "Zn at 1.98 Å (3 O), Zn at 2.05 Å (5 O), Ga at 2.26 Å (4 O); H at 1.033 Å", "from_the_defect_Å": 1.03, "in_the_perfect_film": "Ga at 1.78 Å (4 O), Zn at 1.92 Å (4 O), Zn at 1.96 Å (4 O)", "moved_from_there_Å": 2.24, "in_the_perfect_film_in_r²SCAN": {"C_Q_MHz": 5.51, "η": 0.4}, "C_Q_MHz": {"r²SCAN": 2.96, "LAK": 3.0, "HSE06": 2.99}, "η": {"r²SCAN": 0.29, "LAK": 0.48, "HSE06": 0.32}}, {"nucleus": "⁶⁷Zn of atom 53", "is": "a metal with a share of the trapped electrons", "neighbours": "O at 1.95, 1.98 and 1.98 Å; nearest metal Zn at 2.59 Å", "from_the_defect_Å": 2.32, "in_the_perfect_film": "O at 1.92, 2.00, 2.03 and 2.05 Å; nearest metal Ga at 3.05 Å", "moved_from_there_Å": 0.74, "s_electrons_gained_in_r²SCAN": 0.07, "in_the_perfect_film_in_r²SCAN": {"C_Q_MHz": 8.9, "η": 0.89}, "C_Q_MHz": {"r²SCAN": 18.1, "LAK": 18.1, "HSE06": 18.1}, "η": {"r²SCAN": 0.56, "LAK": 0.54, "HSE06": 0.6}}, {"nucleus": "⁶⁷Zn of atom 31", "is": "a metal with a share of the trapped electrons", "neighbours": "O at 1.94, 2.03 and 2.07 Å; nearest metal Zn at 2.59 Å", "from_the_defect_Å": 4.35, "in_the_perfect_film": "O at 1.90, 1.96, 2.00 and 2.09 Å; nearest metal Zn at 2.69 Å", "moved_from_there_Å": 0.3, "s_electrons_gained_in_r²SCAN": 0.06, "in_the_perfect_film_in_r²SCAN": {"C_Q_MHz": 22.4, "η": 0.67}, "C_Q_MHz": {"r²SCAN": 21.9, "LAK": 22.6, "HSE06": 22.7}, "η": {"r²SCAN": 0.51, "LAK": 0.44, "HSE06": 0.45}}], "other_atoms_within_4_Å": {"columns": "the atom (and its neighbours), its distance from the defect in Å, C_Q in MHz in the perfect film in r²SCAN, the same here in r²SCAN, LAK and HSE06, and η here in r²SCAN", "rows": ["O 98 (Ga2, was Ga2Zn) 1.43 5.77 -5.61 -5.32 -5.83 0.39", "Zn 26 (5 O, was 4 O) 2.45 -18.5 14.5 14.8 14.6 0.18", "Ga 0 (4 O, was 5 O) 2.59 -9.8 -12.8 -12.9 -13.2 0.62", "Ga 18 (4 O) 2.62 -10.7 -10.1 -10.0 -10.5 0.86", "O 84 (GaZn2, was Ga2Zn2) 2.83 -2.75 -3.69 -3.53 -3.85 0.28", "Ga 2 (4 O) 2.88 26.5 -22.9 -24.5 -24.1 0.73", "O 143 (GaZn3) 2.92 2.40 -2.81 -2.65 -2.96 0.37", "Ga 23 (4 O) 3.26 -11.7 8.4 8.3 8.8 0.82", "O 110 (GaZn3) 3.34 1.82 1.76 1.70 1.80 0.41", "O 96 (GaZn3) 3.40 -2.43 2.02 1.92 2.10 0.09", "O 131 (Ga2Zn2, was Ga2Zn) 3.44 4.34 3.50 3.32 3.64 0.39", "O 81 (Ga2Zn2) 3.45 2.44 2.53 2.48 2.56 0.97", "O 152 (GaZn3) 3.49 -2.61 -2.89 -2.74 -3.01 0.96", "O 112 (Ga2Zn) 3.54 5.56 5.10 4.71 5.31 0.60", "O 146 (GaZn2) 3.60 5.04 4.97 4.69 5.12 0.96", "O 129 (GaZn2) 3.66 4.60 4.81 4.44 5.03 0.17", "Zn 29 (4 O) 3.67 7.0 8.3 8.4 8.6 0.96", "Zn 59 (4 O) 3.71 -22.0 -17.5 -17.6 -18.7 0.80", "O 104 (Ga2Zn2) 3.85 -1.78 2.11 1.98 2.21 0.45", "O 72 (GaZn2) 3.87 5.16 5.27 4.86 5.50 0.15", "Zn 69 (4 O) 3.94 -26.2 30.7 31.2 31.2 0.84"]}, "run_times": ["r²SCAN ground state, with core levels and field gradients, in VASP, 2 runs (156 to 157 atoms): 391 to 499 s each on 16 vCPUs (Intel Xeon).", "LAK ground state, with core levels and field gradients, in VASP (157 atoms): 426 s on 16 vCPUs (Intel Xeon).", "HSE06 ground state, with core levels and field gradients, in VASP (157 atoms): 5,154 s on 16 vCPUs (AMD EPYC)."]}